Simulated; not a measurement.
{"material": "amorphous H₄₀Si₃₇B₁₈C₅ at 1.777 g/cm³", "nominal_atomic_percent": {"B": 18.0, "C": 5.0, "H": 40.0, "Si": 37.0}, "how_its_cells_were_made": "Learned potentials (NEPs) cooled 6 melts of about 139 atoms (starting temperature 2300 to 2600 K) at 5.1 to 5.7 K/ps, at the stated density. Of several coolings of each, the amorphous one of lowest energy was annealed by the learned potential PET-MAD. The amorphous ones were 6 from NEP89. VASP, in r²SCAN+rVV10 without spin, then relaxed each glass's atoms at 0 K. Springs hindered gas molecules from forming while it was hot. The density is an input. So fast a quench leaves far more dangling bonds than a real film has, and the composition may really crystallise or unmix.", "caution": "Some of these results are doubtful; see the notes after them.", "remarks": ["Some of these results are doubtful; see the notes after them."], "cell": "Number 2 of 6. One cell's values scatter about the glass's.", "atoms_in_the_cell": {"B": 25, "C": 7, "H": 55, "Si": 51}, "structure": {"method": "A learned potential's quench, last relaxed in r²SCAN+rVV10 by our DFT code.", "cubic_cell_side_angstrom": 11.985, "positions_angstrom": {"B": [[0.81, 4.87, 10.36], [0.94, 0.68, 3.5], [8.25, 8.66, 0.37], [1.91, 4.01, 4.57], [11.9, 2.28, 3.39], [0.76, 3.27, 2.03], [4.1, 7.89, 8.33], [2.29, 1.07, 4.53], [7.08, 8.26, 11.19], [3.59, 6.18, 7.99], [2.02, 2.53, 5.43], [1.0, 1.56, 2.03], [2.07, 4.08, 2.85], [0.68, 1.51, 4.97], [11.91, 3.83, 9.1], [2.51, 1.11, 2.82], [7.41, 11.54, 11.94], [0.41, 3.18, 5.02], [2.39, 2.62, 1.97], [5.31, 1.25, 8.98], [7.02, 9.89, 11.47], [3.5, 6.79, 9.65], [2.98, 2.69, 3.77], [4.23, 6.33, 11.18], [0.46, 4.07, 3.53]], "C": [[8.98, 4.05, 7.44], [6.22, 3.94, 5.34], [7.09, 3.11, 0.35], [6.19, 3.64, 1.45], [6.91, 1.2, 8.93], [8.72, 0.27, 11.44], [7.7, 4.27, 8.28]], "H": [[5.29, 4.12, 1.05], [7.37, 1.94, 9.58], [3.6, 5.58, 9.16], [0.12, 4.66, 11.31], [2.52, 5.98, 7.48], [4.81, 5.34, 3.48], [8.55, 1.18, 10.88], [0.56, 0.99, 1.08], [4.51, 5.59, 7.47], [6.72, 3.11, 5.84], [11.85, 1.05, 5.84], [9.31, 0.57, 0.33], [3.99, 5.17, 11.42], [8.87, 1.98, 4.1], [9.19, 2.98, 7.38], [2.57, 5.07, 2.4], [0.19, 3.71, 1.08], [5.53, 1.33, 3.76], [5.17, 3.94, 5.63], [6.83, 3.79, 7.83], [7.84, 3.77, 9.25], [6.59, 0.21, 0.55], [11.59, 3.53, 5.83], [4.63, 1.51, 0.04], [1.4, 6.59, 4.25], [6.59, 2.34, 11.75], [0.58, 3.32, 8.14], [6.68, 4.88, 5.63], [2.93, 0.22, 5.15], [0.43, 11.6, 3.42], [11.69, 5.0, 3.47], [8.82, 4.39, 6.41], [9.82, 4.18, 0.03], [7.33, 0.23, 9.21], [0.32, 5.57, 5.42], [8.54, 6.39, 4.97], [4.78, 2.23, 8.48], [5.86, 2.83, 2.11], [8.22, 1.19, 6.27], [11.31, 2.93, 9.64], [3.1, 2.73, 1.01], [7.38, 3.9, 11.63], [9.99, 1.2, 8.57], [2.38, 4.91, 5.19], [6.71, 4.37, 2.08], [10.74, 2.08, 3.26], [9.35, 11.6, 10.84], [6.29, 3.81, 4.26], [4.15, 2.85, 3.93], [7.27, 1.41, 7.92], [8.01, 2.68, 0.75], [3.29, 0.31, 2.38], [2.49, 2.55, 6.53], [1.88, 4.32, 10.88], [2.88, 3.81, 8.65]], "Si": [[3.82, 7.28, 0.94], [7.81, 6.59, 0.43], [3.98, 9.67, 1.13], [8.46, 0.77, 4.86], [11.24, 7.03, 1.09], [2.1, 1.15, 10.22], [4.97, 10.48, 11.2], [9.57, 6.37, 9.59], [7.28, 9.43, 9.37], [6.6, 8.93, 5.92], [10.77, 11.92, 8.65], [1.48, 7.51, 0.58], [3.97, 9.7, 9.22], [0.1, 10.05, 5.41], [5.38, 10.93, 5.91], [10.22, 8.01, 2.97], [1.59, 9.74, 1.37], [4.54, 11.65, 7.95], [3.29, 10.19, 5.29], [2.93, 8.28, 6.63], [6.28, 0.1, 4.14], [0.59, 8.22, 6.84], [8.89, 9.29, 6.08], [6.13, 6.52, 10.81], [0.48, 8.43, 9.08], [10.25, 8.53, 9.69], [7.37, 6.04, 8.87], [9.91, 10.91, 4.76], [1.66, 10.31, 9.58], [4.39, 6.72, 3.14], [7.79, 10.23, 1.61], [6.13, 7.88, 7.95], [9.74, 7.27, 5.18], [9.85, 5.65, 11.81], [0.21, 11.8, 10.65], [10.01, 10.39, 2.53], [7.96, 7.86, 2.37], [6.09, 8.2, 3.76], [2.26, 0.11, 8.1], [4.42, 0.78, 10.75], [11.54, 10.76, 0.71], [5.71, 10.27, 2.7], [10.58, 4.94, 8.08], [9.26, 10.1, 8.3], [11.45, 6.27, 6.37], [0.38, 11.81, 6.89], [1.54, 6.77, 10.28], [1.79, 3.32, 9.5], [2.59, 7.45, 4.42], [1.73, 9.54, 3.72], [10.26, 8.91, 11.96]]}}, "density": {"method": "It's an input.", "g_per_cm3": 1.78}, "pressure": {"method": "The static pressure at that density, in r²SCAN+rVV10 by our DFT code.", "known_error": "It was within 1.5 GPa of VASP's in 19 films. It depends on the quench, and isn't a prediction of a deposited film's stress.", "gpa": 1.2}, "thermal_conductivity": {"method": "Calculated by the harmonic theory of Allen and Feldman, in r²SCAN+rVV10 without spin, by our plane-wave PAW DFT code. That relaxed the cell's atoms again at its volume, to 0.003 eV/Å, and found its force constants by perturbation theory, at 500 eV and the k-point (¼, ¼, ¼). They were interpolated to 4×4×4 wavevectors. The long-ranged forces of the Born charges are left out in this cell, where the filled and empty levels at that k-point, which may be a defect's, lie within 0.5 eV, and the levels there are smeared by 0.05 eV. A mode's diffusivity sums its couplings to the others by the heat flux, and we gave that sum's delta function a Gaussian's standard deviation of 1.3 meV, which is four spacings of the lower half of the modes. The modes have Bose–Einstein statistics, and the structure is frozen at every temperature. Anharmonicity, the long free paths of sound waves, any electrons' heat and a film's interfaces are left out.", "known_error": "It failed its check, and can read far too low. For 17 films of silicon nitride, silicon and carbon at room temperature, it gave a median 0.7 of the measured value, and 0.4 to 1.0 for eight in ten. It told them apart no better than one constant does. Hydrogenated silicon came out at a third of the measured value, and a bulk diamond-like carbon at under a tenth. Three carbon films read 0.8 to 1.5 at room temperature, and 0.4 to 0.9 at 100 K.", "at_300_k_w_per_m_k": 0.443, "along_x_y_and_z_at_300_k_w_per_m_k": [0.518, 0.315, 0.495], "by_temperature_w_per_m_k": {"100 K": 0.281, "150 K": 0.354, "200 K": 0.397, "250 K": 0.425, "300 K": 0.443, "400 K": 0.463, "500 K": 0.474, "600 K": 0.481}}, "notes_on_the_results": {"caution": ["Some or all of this glass's cells have partly unmixed, into domains about as wide as a cell. So the values can depend on the cell's size, and needn't be a uniform glass's."], "remarks": ["The cells together hold free molecules, which a real film might lose: 5 C2H6, 18 CH4."]}, "run_times": ["r²SCAN+rVV10 relaxation, perturbation theory and Allen–Feldman sums in our DFT code (138 atoms): 2,478 s on 16 vCPUs (AMD EPYC)."]}